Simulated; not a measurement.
{"formula": "Y3HfZr2N6", "space_group": "C2/m", "property": "optical response and colour of a metal", "method": {"name": "r²SCAN", "program": "dft", "known_error": "In our tests on 21 metals, its reflectance near 633 nm missed the measured one by 4 percentage points in the median, but by 19 to 28 in copper, TiN and AuAl₂, and in an earlier test by 38 in VN."}, "notes": ["The spectrum is that of independent particles, without local fields or spin–orbit coupling. The free electrons' damping isn't calculated, but taken as 0.1 eV. The transitions between bands are smeared by 0.1 eV, and their lifetimes, which would smooth peaks and dips, are left out.", "A reflectance is a flat surface's at normal incidence, and the colour is that of its mirror reflection in daylight. They and ε are means over polarisations. The film is free-standing and has that mean ε, and the sunlight is AM1.5G. The sphere is far smaller than the wavelength, and a value for a range is a mean over photon energy. The dip is the lowest clear local minimum from 390 to 750 nm, and its place is only rough.", "The lowest plasmon is taken as the first energy at which ε₁ rises through zero with an ε₂ under 2, or under 5 if that zero is sharp. The strongest peak of energy loss can lie far higher."], "values": {"unscreened_plasma_energy_of_free_electrons_eV": 6.05, "least_unscreened_plasma_energy_over_polarisations_eV": 5.86, "polarisation_of_plasmon_and_onset": "none, as they are those of the mean ε", "lowest_plasmon_eV": 2.43, "interband_onset_eV": null, "width_of_clear_window_above_plasmon_eV": 0.47, "reflectance_percent": {"450 nm": 6, "550 nm": 61, "633 nm": 82, "650 nm": 84}, "permittivity_at_633_nm": {"ε1": -4.6, "ε2": 1.2}, "dip_in_reflectance": {"wavelength_nm": 480, "reflectance_percent": 2}, "interband_ε2": {"0.5 eV": 22, "0.75 eV": 8.1, "1 eV": 3.6, "1.25 eV": 2.1, "1.5 eV": 1.4, "2 eV": 0.67, "3 eV": 1.7, "5 eV": 3.6}, "plasmonic_quality_−ε1/ε2_at_633_nm": 3.8, "colour_CIELAB": {"L*": 80, "a*": 12, "b*": 82, "C*": 83}, "sunlight_absorbed_by_an_opaque_piece_percent": 30, "daylight_through_a_10_nm_film_percent": 89, "width_of_hyperbolic_range_eV": 0.0, "absorption_of_a_small_sphere_in_water_um2_per_um3": {"400 to 700 nm": 42, "700 to 1350 nm": 4.2}, "mean_interband_ε2_from_800_to_2500_nm": 6.0}, "structure": {"cell": {"a": 5.745, "b": 9.95, "c": 5.807, "beta": 109.26}, "sites": [["Y", "2a", 0, 0, 0], ["Y", "4g", 0, 0.3329, 0], ["Hf", "2d", 0, 0.5, 0.5], ["Zr", "4h", 0, 0.1664, 0.5], ["N", "4i", 0.2474, 0, 0.7293], ["N", "8j", 0.2409, 0.3355, 0.7291]], "relaxed_in": "r²SCAN", "starting_structure": "a calculated one from the Alexandria database"}, "ground_state": {"method": "r²SCAN", "program": "dft", "energy_above_hull_meV_per_atom": 0, "magnetic_order": "none"}, "notes_on_the_results": {"notes": ["The free electrons' plasma energy is 6.05 eV (6.4 nearly perpendicular to the ab plane, 5.9 at 3° from a and 5.9 along b). With the transitions between bands, the lowest plasmon lies at 2.43 eV, where the mean ε₁ rises through zero and ε₂, with the free electrons' part, is 0.67.", "Up to 8 eV, the mean ε₂ of the transitions between bands has a local peak of 4.5 at 4.2 eV. It is already over 1 at 0.3 eV, the lowest energy that is looked at, so no onset is given. But it falls under 1 higher up. Counting only energies below 5 eV, it stays there longest from 1.73 eV, and that stretch ends at 2.90 eV. It stays under 1 from the plasmon up to 2.90 eV, which is a clear window of 0.47 eV.", "At 633 nm, depending on the polarisation, the reflectance runs from 81 to 84%, a contrast of 2 points by the unrounded values.", "Between 0.5 and 5 eV, a small sphere of it in water absorbs with its most prominent peak at 2.06 eV, where its cross-section for each volume is 208 μm² per μm³ and ε is −3.5 + 0.96i for the polarisation that absorbs most. The sphere's plasmon needs ε₁ near −3.5 and a small ε₂."]}, "run_times": {"this_property": ["r²SCAN single point with independent-particle optics (12 atoms, 448 k-points, 138 bands, k·p interpolation between the k-points): 59 s on 16 vCPUs (AMD EPYC)."]}}